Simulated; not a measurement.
{"formula": "K2RuW3O12", "space_group": "R-3m", "property": "relaxed structure and formation energy", "method": {"name": "r²SCAN", "program": "dft", "known_error": "On oxides and halides in our tests, it missed measured formation enthalpies by 0.07 eV per atom and volumes by 1% on average. Its competing phases and elements may have used any of our builds. Put on one zero, their energies agreed within 0.13 meV per atom in nine of ten, but about one magnetic run in fifty ended in another state."}, "notes": ["A learned potential took the relaxation's first steps, and DFT finished it. No distortion of lower symmetry was looked for, except any that an order of spins or orbitals brings, so the crystal may be unstable against one.", "The values with spin–orbit coupling rest on a further run, with no atom moved and the spins started along c. All the others leave it out.", "The hull is built from a list of measured and predicted phases of these elements, in the same method. Most of those were relaxed by a learned potential and then loosely by DFT, which in a few left the potential's cell as it was.", "In our tests the cohesive energies of 22 transition metals missed by 0.4 eV per atom on average, and a compound carries its elements' errors in proportion.", "A label such as O1 counts that element's sites, in the structure's order.", "The formation energy is relative to bcc K, hcp Ru, bcc W and O₂ molecules.", "Our list of phases has no other structure of this formula, so none was compared.", "Its gap is called direct or indirect in the zone of the magnetic cell, which is twice as large as the crystal's primitive cell and folds its bands.", "The magnetic orders were compared without spin–orbit coupling, which is strong on Ru, and can change which is lowest.", "r²SCAN can choose the wrong magnetic order, or give one to a crystal that really has none."], "caution": "Some of these results are doubtful; see the notes after them.", "values": {"formation_energy_eV_per_atom": -2.113, "energy_above_hull_meV_per_atom": 68, "cohesive_energy_eV_per_atom": 5.78, "band_gap_eV": 0.21, "gap_is_direct": false, "least_direct_gap_eV": 0.41, "density_g_per_cm3": 5.69, "volume_Å3_per_atom": 14.97, "magnetic_order": "antiferromagnetic", "kind_of_order_is_decided_in_this_method": false, "net_moment_μB_per_formula_unit": 0.0, "formation_energy_with_spin_orbit_eV_per_atom": -2.105, "band_gap_with_spin_orbit_eV": 0.16, "dimensions_of_bonding": 3, "is_polar": false, "nearest_neighbours_Å": {"W–O": 1.87, "Ru–O": 1.96, "K–O": 2.99}, "neighbours": {"K": "9 O (3 at 2.99, 3 at 3.25 and 3 at 3.47 Å) [6 more O at 3.76 Å]", "Ru": "6 O at 1.96 Å [RuO₆ octahedron]", "W": "6 O (2 at 1.87 and 4 at 1.93 Å) [WO₆ octahedron]", "O1": "2 W at 1.93 Å (142° apart) and 2 K at 3.25 and 3.47 Å", "O2": "1 W at 1.87 Å, 1 Ru at 1.96 Å (W–O–Ru 141°) and 1 K at 2.99 Å"}, "shortest_distances_of_other_pairs_Å": {"Ru–W": 3.61, "W–W": 3.64, "K–W": 3.87}, "lowest_mixture_of_other_formulas": [{"formula": "K2W4O13", "space_group": "P1", "share_of_atoms": 0.528, "formation_energy_eV_per_atom": -2.369, "structure_is_from": "the Materials Project"}, {"formula": "K2W2O7", "space_group": "P2_1/c", "share_of_atoms": 0.306, "formation_energy_eV_per_atom": -2.396, "structure_is_from": "the Materials Project"}, {"formula": "RuO2", "space_group": "P4_2/mnm", "share_of_atoms": 0.167, "formation_energy_eV_per_atom": -1.193, "structure_is_from": "the Materials Project"}], "energy_above_that_mixture_meV_per_atom": 68}, "structure": {"cell": {"a": 7.274, "c": 17.646}, "sites": [["K", "6c", 0, 0, 0.3512], ["Ru", "3a", 0, 0, 0], ["W", "9d", 0.5, 0, 0.5], ["O", "18h", 0.1226, 0.8774, 0.1892], ["O", "18h", 0.1262, 0.8738, 0.9353]], "relaxed_in": "r²SCAN", "before_relaxation": {"source": "a calculated one from the Alexandria database", "space_group": "R-3m", "cell": {"a": 7.389, "c": 17.836}, "sites": [["K", "6c", 0, 0, 0.3566], ["Ru", "3a", 0, 0, 0], ["W", "9d", 0.5, 0, 0.5], ["O", "18h", 0.1239, 0.8761, 0.1894], ["O", "18h", 0.1271, 0.8729, 0.9363]]}}, "notes_on_the_results": {"notes": ["Through its 6 O, Ru shares corners with 6 W. Through its 6 O, W shares corners with 2 Ru and 4 W (W–O–W 142°). That count leaves out K.", "The magnetic order is undecided, since the lowest states are too close to rank with confidence.", "The starting structure's symmetry leaves electrons in a partly filled degenerate level, so strains that split it were tried too, and led to this state.", "A distortion to a lower symmetry shifts atoms by up to 0.05 Å, which is averaged out in the structure that is given. Before that averaging, Ru has 6 O (4 at 1.95 and 2 at 1.97 Å).", "Without a U, the gap in r²SCAN of a compound with moments on an open d shell can be several times too narrow."]}, "run_times": {"relaxation_and_ground_state": ["The learned potential PET-MAD, first guess at the structure, which DFT may not use (18 atoms): 11 s on 4 vCPUs (Intel Xeon).", "r²SCAN single point, 3 runs (18 atoms, spin-polarised): from 25 s (50 k-points, light settings) to 39 s (50 k-points) on 4 vCPUs (Intel Xeon), summing to 97 s.", "r²SCAN single point, 2 runs (spin-polarised): 18 s (36 atoms, 32 k-points, light settings) and 38 s (18 atoms, 7×7×7 k-mesh) on 16 vCPUs (Intel Xeon).", "r²SCAN relaxation (18 atoms, 175 k-points, spin-polarised, 6 steps): 77 s on 16 vCPUs (Intel Xeon).", "r²SCAN single point, 3 runs (18 atoms, light settings): from 12 s (4×4×4 k-mesh) to 27 s (50 k-points, spin-polarised) on 4 vCPUs (Intel Xeon), summing to 63 s.", "r²SCAN single point, 10 runs (spin-polarised): from 9 s (18 atoms, 4×4×4 k-mesh, light settings) to 57 s (36 atoms, 32 k-points, light settings) on 16 vCPUs (Intel Xeon), summing to 4.9 min.", "r²SCAN relaxation, 3 runs (spin-polarised): from 25 s (18 atoms, 7×7×7 k-mesh, 2 steps) to 2.2 min (36 atoms, 36 k-points, 9 steps) on 16 vCPUs (Intel Xeon), summing to 3.3 min.", "r²SCAN single point with band energies, 5 runs (36 atoms, spin-polarised): from 21 s (24 k-points, bands at 11 k-points) to 1.7 min (75 k-points, bands at 91 k-points) on 16 vCPUs (Intel Xeon), summing to 4.2 min.", "r²SCAN+SOC single point with band energies (36 atoms, 24 k-points, bands at 11 k-points): 46 s on 16 vCPUs (Intel Xeon).", "Together these used 4.3 vCPU-hours."]}}